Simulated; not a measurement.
{"formula": "LuVO3", "space_group": "Pnma", "property": "Raman spectrum", "method": {"name": "harmonic modes at Γ, from force constants by displacements in r²SCAN+U", "program": "The DFT code, with our own scripts for the modes and their symmetries", "known_error": "In our tests on 11 magnets with a gap, ten of them with a U, half of 62 measured Raman lines were met within 1.2%, and nine in ten within 3.8%."}, "notes": ["Only a few kinds of bond are examined in naming a mode's motion, so it may also stretch others.", "Scattering by magnons is left out.", "The remaining notes are on the crystal's structure and ground state.", "In our tests on oxides, the gap in r²SCAN with a U missed measured ones by 0.5 eV on average, and was about as often too wide as too narrow.", "r²SCAN+U can choose the wrong magnetic order, or give one to a crystal that really has none."], "structure": {"cell": {"a": 5.634, "b": 7.479, "c": 5.195}, "sites": [["Lu", "4c", 0.0737, 0.25, 0.4784], ["V", "4a", 0, 0, 0], ["O", "4c", 0.4494, 0.25, 0.6252], ["O", "8d", 0.1864, 0.5617, 0.6912]], "relaxed_in": "r²SCAN+U (U = 1 eV on V)", "starting_structure": "a calculated one from the Materials Project"}, "values": {"lines_allowed_by_symmetry": 24, "strongest_line_cm-1": null, "strongest_line_percent_of_area": null, "strongest_line_efficiency_1e-9_per_cm_per_sr": null, "total_efficiency_1e-9_per_cm_per_sr": null, "lines": [{"frequency_cm-1": 107, "symmetry": "B2g", "kinetic_energy_and_motion": "Lu 97%"}, {"frequency_cm-1": 111, "symmetry": "B3g", "kinetic_energy_and_motion": "Lu 95%"}, {"frequency_cm-1": 112, "symmetry": "Ag", "kinetic_energy_and_motion": "Lu 98%"}, {"frequency_cm-1": 127, "symmetry": "B1g", "kinetic_energy_and_motion": "Lu 88%"}, {"frequency_cm-1": 132, "symmetry": "Ag", "kinetic_energy_and_motion": "Lu 93%"}, {"frequency_cm-1": 163, "symmetry": "B2g", "kinetic_energy_and_motion": "Lu 99%"}, {"frequency_cm-1": 263, "symmetry": "B1g", "kinetic_energy_and_motion": "O 93%"}, {"frequency_cm-1": 292, "symmetry": "Ag", "kinetic_energy_and_motion": "O 93%"}, {"frequency_cm-1": 319, "symmetry": "B3g", "kinetic_energy_and_motion": "O 96%"}, {"frequency_cm-1": 339, "symmetry": "B2g", "kinetic_energy_and_motion": "O 98%"}, {"frequency_cm-1": 349, "symmetry": "Ag", "kinetic_energy_and_motion": "O 99%"}, {"frequency_cm-1": 373, "symmetry": "B2g", "kinetic_energy_and_motion": "O 99%"}, {"frequency_cm-1": 403, "symmetry": "B1g", "kinetic_energy_and_motion": "O 97%"}, {"frequency_cm-1": 452, "symmetry": "Ag", "kinetic_energy_and_motion": "O 98%"}, {"frequency_cm-1": 481, "symmetry": "B3g", "kinetic_energy_and_motion": "O 100%"}, {"frequency_cm-1": 511, "symmetry": "Ag", "kinetic_energy_and_motion": "O 100%"}, {"frequency_cm-1": 514, "symmetry": "B2g", "kinetic_energy_and_motion": "O 99%"}, {"frequency_cm-1": 526, "symmetry": "B3g", "kinetic_energy_and_motion": "O 100%; stretches V–O"}, {"frequency_cm-1": 536, "symmetry": "B1g", "kinetic_energy_and_motion": "O 99%; stretches V–O"}, {"frequency_cm-1": 557, "symmetry": "Ag", "kinetic_energy_and_motion": "O 100%; stretches V–O"}, {"frequency_cm-1": 561, "symmetry": "B2g", "kinetic_energy_and_motion": "O 100%"}, {"frequency_cm-1": 641, "symmetry": "B2g", "kinetic_energy_and_motion": "O 100%; stretches V–O"}, {"frequency_cm-1": 650, "symmetry": "B1g", "kinetic_energy_and_motion": "O 99%; stretches V–O"}, {"frequency_cm-1": 658, "symmetry": "B3g", "kinetic_energy_and_motion": "O 100%; stretches V–O"}], "optical_modes_by_where_symmetry_allows_them": {"Raman": "7Ag + 5B1g + 7B2g + 5B3g", "infrared": "9B1u + 7B2u + 9B3u", "neither Raman nor infrared": "8Au"}}, "ground_state": {"method": "r²SCAN+U", "program": "dft", "energy_above_hull_meV_per_atom": 0, "magnetic_order": "ferromagnetic"}, "notes_on_the_results": {"notes": ["The lines' areas aren't calculated. The DFT code gives a magnet's only in a GGA, and in PBEsol without a U this one has no gap, or almost none.", "A separate calculation of its harmonic spectrum, by frozen waves, found no imaginary mode at its own wavevectors."]}, "run_times": {"this_property": ["r²SCAN+U finite-difference Γ-point phonons with their ground state (20 atoms, 96 k-points, spin-polarised): 15 min on 16 vCPUs (AMD EPYC).", "PBEsol single point (20 atoms, 54 k-points, spin-polarised): 21 s on 4 vCPUs (AMD EPYC).", "Together these used 4.0 vCPU-hours."]}}